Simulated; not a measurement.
{"formula": "Ge8Te7Se", "space_group": "R3m", "property": "band gap under pressure", "method": {"name": "r²SCAN+rVV10, from cells of slightly less and more volume with the shape and atoms relaxed, at 0 K", "program": "dft", "known_error": "In our tests of r²SCAN on nine mostly stiff crystals without moments, the gap's dE/d ln V was on average 1.0 eV from the measured one and its dE/dP 7 meV per GPa, though a soft crystal's error per GPa can be many times that."}, "notes": ["The slopes leave out spin–orbit coupling, which can change them."], "caution": "The crystal's structure or ground state is in some doubt; see the notes after the results.", "structure": {"cell": {"a": 8.284, "c": 21.624}, "sites": [["Ge", "3a", 0, 0, 0], ["Ge", "3a", 0, 0, 0.4993], ["Ge", "9b", 0.1585, 0.8415, 0.8318], ["Ge", "9b", 0.1654, 0.8346, 0.334], ["Te", "3a", 0, 0, 0.2663], ["Te", "9b", 0.1665, 0.8335, 0.0991], ["Te", "9b", 0.1666, 0.8334, 0.5991], ["Se", "3a", 0, 0, 0.7716]], "relaxed_in": "r²SCAN+rVV10", "starting_structure": "an ordered model of a disordered alloy, made by putting other elements into a structure from the Materials Project or the Crystallography Open Database and relaxing it with the learned potential PET-OMat"}, "values": {"gap_slope_with_pressure_meV_per_GPa": -55.5, "gap_slope_with_log_volume_eV": 1.87, "least_direct_gap_slope_with_log_volume_eV": null, "hydrostatic_bulk_modulus_GPa": 33.7}, "ground_state": {"method": "r²SCAN+rVV10", "program": "dft", "energy_above_hull_meV_per_atom": 37, "band_gap_eV": 0.43, "band_gap_with_spin_orbit_eV": 0.35, "magnetic_order": "none"}, "notes_on_the_results": {"notes": ["With 2% less and more volume (steps of 0.02 in ln V), and the shape and atoms relaxed, the pressure changes by +0.72 and −0.63 GPa, which is a bulk modulus of 33.7 GPa. Each 1% of volume changes a by 0.15% and c by 0.69%.", "The r²SCAN+rVV10 gap changes by −39 meV when squeezed and by +36 meV when stretched, so dE/d ln V is 1.87 eV and dE/dP is −55.5 meV per GPa.", "The least direct gap is given no slope, since the cell folds the bands of a smaller one.", "The remaining notes are on the crystal's structure and ground state.", "In r²SCAN+rVV10, a gap as narrow as this crystal's is often half the real one, or less."]}, "run_times": {"this_property": ["r²SCAN+rVV10 relaxation in a fixed cell, 5 runs (16 atoms, 98 k-points): from 15 s (4 steps) to 27 s (5 steps) on 16 vCPUs (AMD EPYC), summing to 1.8 min.", "r²SCAN+rVV10 single point with band energies, 3 runs (16 atoms, 4×4×4 k-mesh): from 12 s (bands at 14 k-points) to 13 s (bands at 26 k-points) on 16 vCPUs (AMD EPYC), summing to 37 s.", "Together these used 38 vCPU-minutes."]}}